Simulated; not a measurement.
{"formula": "BaSr2Pt2", "space_group": "P4/mbm", "property": "Bader charges", "method": {"name": "r²SCAN, with Bader's analysis of the density", "program": "our DFT code", "known_error": "In our tests on over 100 crystals, our DFT code's and VASP's mean charges of an element differed by 0.01 e in the median, and by about 0.3 e at most, in perchlorates, where our DFT code's match a calculation with all the electrons."}, "notes": ["A Bader charge is not an oxidation state: in a salt it's usually smaller, and in an alloy it also counts how the atoms share the space.", "Our own script averages the atoms' charges, and gives any maximum of the density on a bond between two like atoms of a non-metal or metalloid to those atoms.", "Electrons between the atoms, as in an electride, count as an atom's unless the density has a maximum there.", "The values leave out spin–orbit coupling."], "values": {"mean_charges_e": {"Ba": 0.69, "Sr": 1.29, "Pt": -1.63}, "mean_basin_volumes_Å3": {"Ba": 34.4, "Sr": 21.1, "Pt": 36.8}}, "structure": {"cell": {"a": 8.139, "c": 4.537}, "sites": [["Ba", "2a", 0, 0, 0], ["Sr", "4h", 0.1604, 0.6604, 0.5], ["Pt", "4g", 0.3795, 0.8795, 0]], "relaxed_in": "r²SCAN", "starting_structure": "a calculated one from the Alexandria database"}, "ground_state": {"method": "r²SCAN", "program": "our DFT code", "energy_above_hull_meV_per_atom": 70, "magnetic_order": "none"}, "run_times": {"this_property": ["Our DFT code, r²SCAN single point with Bader charges (10 atoms, 300 k-points): 46 s on 4 vCPUs (Intel Xeon)."]}}